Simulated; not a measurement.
{"formula": "Sm2MnTiO6", "space_group": "P2_1/c", "property": "lattice thermal conductivity", "of": {"temperature_K": 600}, "method": {"name": "the phonons' Boltzmann equation with three-phonon, four-phonon and isotope scattering but none by spins, and wave-like tunnelling between branches, on forces from r²SCAN+U", "program": "Our DFT code, phono3py 4.13 and FourPhonon 1.3, with our own scripts for the force constants", "known_error": "In our test of r²SCAN near 300 K on 7 crystals with such strongly damped phonons, it was typically a factor of 1.4 from the measured value, and mostly too low. None of those was a metal or a magnet, or held hydrogen."}, "notes": ["The conductivity is a mean over directions, for the perfect lattice as it is at 0 K, whether or not that survives to this temperature.", "The force constants were fitted to the forces in 36 randomly displaced supercells, with Born charges found by perturbation theory in our DFT code with PBEsol+U, on the crystal as relaxed in that, with a U of 3.9 eV on Mn.", "The strongest bonds set the cubic forces' share, which says little of a loosely held atom.", "The carriers' medians are weighted by the heat that each mode carries, and that of the free path needn't be the product of the other two. These medians follow whichever modes still carry the heat, so more scattering can raise them.", "Branches are counted from the lowest at each wavevector.", "The phonons' mesh has 315 wavevectors, and a listed mode's share of the heat is that of all its equivalent wavevectors together. The modes nearest Γ also stand for the longer waves that the mesh misses, so their shares, and those of the lowest frequencies, depend on the mesh.", "Tunnelling between branches is in the conductivity, and is left out of the shares of the heat and of the medians.", "The 4f levels of Sm, which scatter phonons and hold heat in a real crystal, are left out.", "The heat capacity and the diffusivity too are the vibrations' alone.", "Wavevectors q are in the reciprocal axes of the conventional cell.", "Our tests of these vibrations against measurement had no crystal with a partly filled 4f shell in the core.", "The remaining notes are on the crystal's structure and ground state.", "Sm is calculated as trivalent, with its 4f electrons held in the core, so their moment and levels are left out. Its PAW file is pslibrary's, regenerated with an added f projector that was set by agreement with VASP.", "Sm's empty 4f level may really lie below the conduction band, and narrow the gap.", "In our tests on oxides of divalent Mn or Ni, the gap in r²SCAN with a U was mostly too narrow, by up to 1.8 eV.", "r²SCAN+U can choose the wrong magnetic order, or give one to a crystal that really has none."], "caution": "Some of these results are doubtful; see the notes after them.", "structure": {"cell": {"a": 5.429, "b": 5.737, "c": 9.486, "beta": 124.56}, "sites": [["Sm", "4e", 0.2307, 0.0645, 0.7482], ["Mn", "2a", 0, 0, 0], ["Ti", "2d", 0.5, 0, 0.5], ["O", "4e", 0.1539, 0.1846, 0.447], ["O", "4e", 0.2577, 0.7108, 0.4389], ["O", "4e", 0.3722, 0.0416, 0.2617]], "relaxed_in": "r²SCAN+U (U = 1.7 eV on Mn and 1.4 eV on Ti)", "starting_structure": "a measured one from the Crystallography Open Database"}, "values": {"conductivity_W_per_m_K": 2.2, "conductivity_by_axis_W_per_m_K": {"a": 2.2, "b": 2.1, "c": 2.1}, "isotopically_pure_conductivity_W_per_m_K": 2.2, "conductivity_in_100_nm_grains_W_per_m_K": 1.8, "conductivity_by_axis_within_one_100_nm_grain_W_per_m_K": {"a": 1.9, "b": 1.8, "c": 1.8}, "frequency_below_which_heat_is_carried_in_100_nm_grains_cm-1": {"50%": 61, "90%": 239}, "percent_of_heat_by_the_lowest_three_branches_in_100_nm_grains": 70, "lattice_thermal_diffusivity_mm2_per_s": 0.67, "isochoric_heat_capacity_MJ_per_m3_K": 3.21, "heat_carriers": {"median_free_path_nm": 20, "median_speed_km_per_s": 3.0, "median_lifetime_ps": 5.5, "percent_of_heat_capacity_that_carries_half_the_heat": 0.31}, "frequency_below_which_heat_is_carried_cm-1": {"50%": 53, "90%": 198}, "percent_of_heat_by_frequency_cm-1": {"0 to 50": 39, "50 to 100": 41, "100 to 150": 6, "150 to 200": 4, "200 to 250": 3, "250 to 300": 1, "300 to 350": 1, "over 350": 5}, "percent_of_heat_by_branch": {"1": 22, "2": 25, "3": 30, "4": 2, "5": 1, "6": 1, "7 to 60": 20}, "modes_that_carry_the_most_heat": [{"branch": 3, "at": "q = (1/9, 0, −1/5)", "equivalent_wavevectors": 2, "frequency_cm-1": 48, "speed_km_per_s": 5.9, "lifetime_ps": 14, "percent_of_heat": 5.8}, {"branch": 3, "at": "q = (1/9, 0, 0)", "equivalent_wavevectors": 2, "frequency_cm-1": 53, "speed_km_per_s": 6.0, "lifetime_ps": 11, "percent_of_heat": 5.0}, {"branch": 3, "at": "q = (0, 1/7, 0)", "equivalent_wavevectors": 2, "frequency_cm-1": 51, "speed_km_per_s": 5.6, "lifetime_ps": 10, "percent_of_heat": 4.7}, {"branch": 3, "at": "q = (0, 1/7, 1/5)", "equivalent_wavevectors": 4, "frequency_cm-1": 74, "speed_km_per_s": 5.1, "lifetime_ps": 5.6, "percent_of_heat": 3.3}, {"branch": 2, "at": "q = (0, 1/7, 0)", "equivalent_wavevectors": 2, "frequency_cm-1": 32, "speed_km_per_s": 3.7, "lifetime_ps": 15, "percent_of_heat": 2.9}, {"branch": 3, "at": "q = (0, 0, 1/5)", "equivalent_wavevectors": 2, "frequency_cm-1": 49, "speed_km_per_s": 5.3, "lifetime_ps": 7.7, "percent_of_heat": 2.8}, {"branch": 3, "at": "q = (1/9, 1/7, −1/5)", "equivalent_wavevectors": 4, "frequency_cm-1": 70, "speed_km_per_s": 5.5, "lifetime_ps": 3.6, "percent_of_heat": 2.5}, {"branch": 2, "at": "q = (1/9, 1/7, −1/5)", "equivalent_wavevectors": 4, "frequency_cm-1": 39, "speed_km_per_s": 3.2, "lifetime_ps": 11, "percent_of_heat": 2.5}], "heat_capacity_weighted_anharmonic_linewidth_percent_of_frequency": 7.1, "cubic_forces_at_classical_thermal_displacements_percent_of_harmonic": 21, "four_phonon_percent_of_heat_carrying_phonons_scattering": 15, "tunnelling_percent_of_conductivity": 30}, "ground_state": {"method": "r²SCAN+U", "program": "our DFT code", "energy_above_hull_meV_per_atom": 0, "magnetic_order_without_4f_moments": "antiferromagnetic"}, "notes_on_the_results": {"notes": ["The forces are those of the antiferromagnetic state that was calculated, at 0 K. Its spins then have less symmetry than the crystal, so the fit averages the force constants over their domains, and misses the harmonic forces by 0.2%. Heat that the spins carry is left out, and so is their scattering of phonons. That scattering would lower the lattice's part, above all where the spins are disordered. In our test at 300 K, MnF₂, MnO and MnTe, and NiO and Fe₂O₃ with a U, came out at 0.7 to 1.4 times their measured conductivities, but Cr₂O₃ at 3.4 times.", "The conductivity would be 13% higher without four-phonon scattering, and unchanged in the relaxation-time approximation.", "Our own correction for the longest sound waves, which phono3py's mesh samples poorly, gives 14% of the conductivity.", "The grains' walls are taken to scatter every phonon. The conductivity in grains includes 0.66 W/(m K) of tunnelling, which was calculated again with the walls' scattering added to the modes' widths. The values by axis within one grain include tunnelling.", "Tunnelling isn't calculated again for the mean values without four-phonon scattering and with one isotope of each element, but is held at 0.66 W/(m K).", "By the fitted force constants, the lowest optical mode at Γ is 81 cm⁻¹, with 78% of its kinetic energy on Sm and 13% on O; and the lowest mode of the waves that double the cell, at q = (0, 0, 1/2), is 66 cm⁻¹, moving the atoms mostly along a, with 67% of its kinetic energy on Sm and 16% on O. A mode can be low because its atoms are heavy, so these shares needn't show which atom is held most loosely.", "At 600 K its phonons are strongly damped. Heat then also shifts their frequencies, which is left out, and can change the value by a third or more.", "A separate calculation of its harmonic spectrum, by frozen waves, found no imaginary mode at its own wavevectors."]}, "run_times": {"this_property": ["Drawing of randomly displaced supercells: 3 s on 4 vCPUs (AMD EPYC).", "Our DFT code, r²SCAN+U single point, 40 runs (spin-polarised): from 26 s (120 atoms, 2 k-points) to 3.3 min (200 atoms, 6 k-points) on 16 vCPUs (AMD EPYC), summing to 44 min.", "Our DFT code, PBEsol+U single point, 2 runs (40 atoms, spin-polarised): 23 s (24 k-points) and 82 s (84 k-points) on 16 vCPUs (AMD EPYC).", "Our DFT code, PBEsol+U relaxation (40 atoms, 24 k-points, spin-polarised, 6 steps): 2.6 min on 16 vCPUs (AMD EPYC).", "Our DFT code, PBEsol+U single point with band energies, 3 runs (40 atoms, 84 k-points, spin-polarised): from 2.7 min (bands at 43 k-points) to 3.6 min (bands at 80 k-points) on 16 vCPUs (AMD EPYC), summing to 9.7 min.", "Our DFT code, PBEsol+U DFPT permittivity and Born charges with their ground state (40 atoms, 36 k-points, 144-point k-mesh for the field's response in a reduced basis, spin-polarised): 10 min on 32 vCPUs (AMD EPYC).", "phono3py and FourPhonon, phonon Boltzmann transport with three-phonon scattering and randomly sampled four-phonon processes, after a fit of force constants to given forces (20 atoms, 315 three-phonon q-points): 5.1 min on 16 vCPUs (AMD EPYC).", "Together these used 22 vCPU-hours."]}}